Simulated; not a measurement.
{"formula": "KNaPu2Br8", "space_group": "P2/m", "property": "band gap", "method": {"name": "HSE06, without phonons or spin–orbit coupling", "program": "dft", "known_error": "We have no test on such magnets, and in our tests on four magnetic dioxides of actinides HSE06 missed the measured gap by 0.3 eV on average."}, "notes": ["Whether the gap is direct is judged in the zone of the magnetic cell, which is twice as large as the crystal's primitive cell and folds its bands.", "Spin–orbit coupling, which is left out, splits a partly filled f shell, and may change this gap markedly.", "The remaining notes are on the crystal's structure and ground state.", "A partly filled 5f shell has several states in r²SCAN, and a calculation can end in one that is up to 0.1 eV per atom above the lowest, with another gap and another ranking of the magnetic orders.", "r²SCAN puts the filled 5f levels of plutonium too high and the empty ones too low, so the real gap may be much wider than r²SCAN's, as it was by 1.5 to 2 eV in our tests of three dioxides.", "r²SCAN+rVV10 can choose the wrong magnetic order, or give one to a crystal that really has none."], "caution": "The crystal's structure or ground state is in some doubt; see the notes after the results.", "structure": {"cell": {"a": 6.703, "b": 8.925, "c": 7.022, "beta": 92.59}, "sites": [["K", "1a", 0, 0, 0], ["Na", "1b", 0, 0.5, 0], ["Pu", "2l", 0.5, 0.2551, 0.5], ["Br", "2m", 0.2676, 0, 0.63], ["Br", "2n", 0.2616, 0.5, 0.6462], ["Br", "4o", 0.2597, 0.2684, 0.162]], "relaxed_in": "r²SCAN+rVV10", "starting_structure": "a calculated one from the Alexandria database"}, "values": {"band_gap_eV": 3.44, "gap_type": "direct", "least_direct_gap_eV": 3.44, "band_gap_with_spin_orbit_eV": null}, "ground_state": {"method": "r²SCAN+rVV10", "program": "dft", "energy_above_hull_meV_per_atom": 66, "band_gap_eV": 1.07, "band_gap_with_spin_orbit_eV": 0.89, "magnetic_order": "antiferromagnetic"}, "notes_on_the_results": {"notes": ["HSE06 with spin–orbit coupling isn't set up here for magnets. The change that the coupling makes in r²SCAN+rVV10 would leave a gap of 3.25 eV, but what it does to this partly filled shell there needn't hold in HSE06.", "The remaining notes are on the crystal's structure and ground state.", "The ground state's moments on plutonium are the spins alone, without the orbital moments that spin–orbit coupling brings. The real moments on plutonium, and their order, may be quite different, or they may vanish."]}, "run_times": {"this_property": ["HSE06 single point with band energies, 2 runs (24 atoms, 12 k-points, bands at 6 k-points, spin-polarised): 15 to 31 min each on 32 vCPUs (Intel Xeon).", "PBEsol+U single point, 2 runs (24 atoms, 4 k-points, spin-polarised): 46 to 48 s each on 4 vCPUs (Intel Xeon).", "PBEsol+U search for the lowest filling of the orbitals (24 atoms, 4 k-points, spin-polarised, light settings): 8.0 min on 4 vCPUs (Intel Xeon).", "Together these used 25 vCPU-hours."]}}